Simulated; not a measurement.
{"formula": "RhPd5In2", "space_group": "Pbam", "property": "plasma frequency and Fermi velocity", "method": {"name": "r²SCAN", "program": "The DFT code and BoltzTraP2 26.3.1", "known_error": "In our tests on 28 metals, its plasma frequencies missed the measured ones by 13% in the median and were mostly too high, most of all in the magnets Fe and FeSn, at 1.7 and 2.6 times the measured."}, "notes": ["BoltzTraP2 interpolated the bands from 2448 irreducible k-points. The sums over the Fermi surface are at 300 K, without spin–orbit coupling. The plasma frequency is Drude's, unscreened. All electrons are taken to have one mean free path λ, which isn't calculated. Correlations that make electrons heavier are left out."], "values": {"plasma_frequency_eV": 3.78, "rms_fermi_velocity_1e5_m_per_s": 3.12, "resistivity_times_mean_free_path_1e-16_ohm_m2": 12.2, "lowest_plasma_frequency_eV": 3.45, "highest_plasma_frequency_eV": 4.04, "resistivity_times_mean_free_path_along_best_axis_1e-16_ohm_m2": 10.2, "resistivity_times_mean_free_path_along_worst_axis_1e-16_ohm_m2": 13.9}, "structure": {"cell": {"a": 5.664, "b": 11.343, "c": 3.944}, "sites": [["Rh", "2a", 0, 0, 0], ["Pd", "2c", 0, 0.5, 0], ["Pd", "4g", 0.0009, 0.2497, 0], ["Pd", "4h", 0.2473, 0.1234, 0.5], ["In", "4h", 0.2493, 0.8752, 0.5]], "relaxed_in": "r²SCAN", "starting_structure": "a calculated one from the Alexandria database"}, "ground_state": {"method": "r²SCAN", "program": "dft", "energy_above_hull_meV_per_atom": 76, "magnetic_order": "none"}, "notes_on_the_results": {"notes": ["The plasma frequency is 4.04 eV along a, 3.82 along b and 3.45 along c, with a root mean square of 3.78. On their own k-mesh, these sums have 0.89 states per eV and atom at the Fermi level.", "The resistivity times λ is 10.2 × 10⁻¹⁶ Ω m² along a, 13.0 along b and 13.9 along c, with a harmonic mean of 12.2."]}, "run_times": {"this_property": ["r²SCAN single point with band energies, 13 runs (16 atoms, 180 k-points): from 15 s (bands at 368 k-points) to 76 s (bands at 612 k-points) on 16 vCPUs, summing to 9.7 min.", "BoltzTraP2, band interpolation and Boltzmann transport, 5 runs (16 atoms, 11 bands): from 5 s (64 irreducible k-points) to 43 s (2,448 irreducible k-points) on 4 vCPUs (AMD EPYC), summing to 73 s.", "Together these used 2.7 vCPU-hours."]}}